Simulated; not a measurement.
{"formula": "Y8Pd2Ag", "space_group": "C2/m", "property": "magnetic ground state among collinear orders", "method": {"name": "r²SCAN", "program": "dft", "known_error": "On metals with no moment on V to Ni or in an f shell in our tests, it told rightly whether a magnet has a net moment or is an antiferromagnet in 4 of 7, gave moments to 7 of 18 that have no magnetic order, and made weak magnets' moments several times too large. Its competing phases and elements may have used any of our builds. Put on one zero, their energies agreed within 0.13 meV per atom in nine of ten, but about one magnetic run in fifty ended in another state."}, "notes": ["The moments are spins alone, and a site's is that within a sphere whose radius is about 0.4 of its atom's shortest bond.", "A label such as Y1 counts that element's sites, in the structure's order."], "caution": "Some of these results are doubtful; see the notes after them.", "values": {"magnetic_order": "ferromagnetic", "kind_of_order_is_decided_in_this_method": true, "net_moment_μB_per_formula_unit": 0.5, "magnetisation_T": 0.019, "site_moments_μB": {"Y1": 0.11, "Y4": 0.06}, "spin_polarisation_at_fermi_level_percent": -7, "list_of_orders": [{"order": "parallel spins", "energy_meV_per_magnetic_atom": 0}, {"order": "no moments", "energy_meV_per_magnetic_atom": 6.2}]}, "structure": {"cell": {"a": 17.866, "b": 5.147, "c": 6.836, "beta": 106.87}, "sites": [["Y", "4i", 0.0926, 0, 0.464], ["Y", "4i", 0.1729, 0, 0.9856], ["Y", "4i", 0.299, 0, 0.6691], ["Y", "4i", 0.4652, 0, 0.2169], ["Pd", "4i", 0.3183, 0, 0.2758], ["Ag", "2a", 0, 0, 0]], "relaxed_in": "r²SCAN", "starting_structure": "a calculated one from the Alexandria database"}, "ground_state": {"method": "r²SCAN", "program": "dft", "energy_above_hull_meV_per_atom": 52}, "notes_on_the_results": {"notes": ["By their coarse meshes of k-points, the list's energies can be several meV off.", "The polarisation is averaged over about 0.1 eV, and is negative since it favours the minority spin.", "DFT often gives a metal weak moments that the real one lacks, so this one's may not be real.", "This is the lowest state found from ten collinear starts. The list's distances and energies, per magnetic atom, are from rougher runs with fewer k-points, on the structure relaxed from parallel spins. With the full k-points, and relaxed only where that promised a gain, the best other state lies 6.3 meV per magnetic atom higher. The atoms that count as magnetic here are half of the Y."]}}